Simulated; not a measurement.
{"formula": "Au3Ga2Bi", "space_group": "Pmmn", "property": "plasma frequency and Fermi velocity", "method": {"name": "r²SCAN", "program": "The DFT code and BoltzTraP2 26.3.1", "known_error": "In our tests on 28 metals, its plasma frequencies missed the measured ones by 13% in the median and were mostly too high, most of all in the magnets Fe and FeSn, at 1.7 and 2.6 times the measured."}, "notes": ["BoltzTraP2 interpolated the bands from 988 irreducible k-points. The sums over the Fermi surface are at 300 K, without spin–orbit coupling. The plasma frequency is Drude's, unscreened. All electrons are taken to have one mean free path λ, which isn't calculated. Correlations that make electrons heavier are left out."], "values": {"plasma_frequency_eV": 5.32, "rms_fermi_velocity_1e5_m_per_s": 8.54, "resistivity_times_mean_free_path_1e-16_ohm_m2": 15.5, "lowest_plasma_frequency_eV": 4.39, "highest_plasma_frequency_eV": 6.18, "resistivity_times_mean_free_path_along_best_axis_1e-16_ohm_m2": 11.9, "resistivity_times_mean_free_path_along_worst_axis_1e-16_ohm_m2": 21.6}, "structure": {"origin_choice": 2, "cell": {"a": 3.758, "b": 12.852, "c": 5.148}, "sites": [["Au", "2a", 0.25, 0.25, 0.1698], ["Au", "4e", 0.25, 0.0708, 0.8251], ["Ga", "4e", 0.25, 0.0595, 0.332], ["Bi", "2b", 0.25, 0.75, 0.3289]], "relaxed_in": "r²SCAN", "starting_structure": "a calculated one from the Alexandria database"}, "ground_state": {"method": "r²SCAN", "program": "dft", "energy_above_hull_meV_per_atom": 39, "magnetic_order": "none"}, "notes_on_the_results": {"notes": ["The plasma frequency is 6.18 eV along a, 5.25 along c and 4.39 along b, with a root mean square of 5.32. On their own k-mesh, these sums have 0.31 states per eV and atom at the Fermi level.", "The resistivity times λ is 11.9 × 10⁻¹⁶ Ω m² along a, 15.8 along c and 21.6 along b, with a harmonic mean of 15.5."]}, "run_times": {"this_property": ["r²SCAN single point with band energies, 7 runs (12 atoms, 216 k-points): from 15 s (bands at 66 k-points) to 49 s (bands at 988 k-points) on 16 vCPUs (AMD EPYC), summing to 3.7 min.", "BoltzTraP2, band interpolation and Boltzmann transport, 4 runs (12 atoms): from 8 s (7 bands, 66 irreducible k-points) to 20 s (8 bands, 988 irreducible k-points) on 4 vCPUs (AMD EPYC), summing to 50 s.", "Together these used 63 vCPU-minutes."]}}